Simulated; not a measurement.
{"formula": "Ti12Sn3Sb", "space_group": "Pmmm", "property": "Mössbauer parameters", "of": {"nucleus": "119Sn"}, "method": {"name": "r²SCAN", "program": "dft", "known_error": "In our tests its isomer shifts missed 27 measured ones by 0.12 mm/s on average, and its splittings were typically a quarter off, and too large for tin(II)."}, "notes": ["The parameters are for atoms at rest. Velocities are for the γ ray of 23.87 keV. The splitting has the sign of eQVzz, for the excited level's tabulated quadrupole moment Q of −132 mb (Stone, IAEA, INDC(NDS)-0833, 2021). A site's number counts its element's sites in the structure's order.", "The hyperfine field rests on the calculated magnetic order, leaves out its orbital and dipolar parts, and isn't given as a value. At Sb in Pd₂MnSb it was 15% too large (Phys. Rev. C 13, OSTI 7362589).", "The isomer shift is against CaSnO₃ or SnO₂, from the density at the nucleus by a straight line that is fitted to the measured shifts of 27 sites. How well it ranks similar crystals hasn't been tested.", "Spin–orbit coupling is left out, which can move the gradients at and beside Sn and Sb. In our tests it moved some heavy elements' by next to nothing, and Bi's in Bi₂Se₃ by over half.", "The gradients are those of the magnetic state, whose order, uneven filling of the orbitals or slight distortion can give a site a gradient or an asymmetry that the structure's symmetry forbids.", "The remaining notes are on the crystal's structure and ground state.", "r²SCAN can give a metal moments that are too large, or that the real one lacks, and can choose the wrong order."], "structure": {"cell": {"a": 5.261, "b": 5.26, "c": 10.522}, "sites": [["Ti", "2i", 0.2502, 0, 0], ["Ti", "2j", 0.2481, 0, 0.5], ["Ti", "2r", 0, 0.5, 0.1253], ["Ti", "2r", 0, 0.5, 0.3751], ["Ti", "4v", 0.5, 0.2494, 0.2502], ["Sn", "1f", 0.5, 0.5, 0], ["Sn", "2q", 0, 0, 0.2501], ["Sb", "1h", 0.5, 0.5, 0.5]], "relaxed_in": "r²SCAN", "starting_structure": "a calculated one from the Alexandria database"}, "values": {"sites": {"Sn1": {"isomer_shift_mm_per_s": 1.48, "quadrupole_splitting_mm_per_s": -0.02, "Vzz_1e21_V_per_m2": 0.2, "asymmetry": 0.44, "Vzz_axis": "along c", "contact_hyperfine_field_T": null}, "Sn2": {"isomer_shift_mm_per_s": 1.47, "quadrupole_splitting_mm_per_s": 0.01, "Vzz_1e21_V_per_m2": -0.13, "asymmetry": 0.04, "Vzz_axis": "along c", "contact_hyperfine_field_T": null}}, "mean_isomer_shift_mm_per_s": 1.47}, "ground_state": {"method": "r²SCAN", "program": "dft", "energy_above_hull_meV_per_atom": 2, "magnetic_order": "ferromagnetic"}, "notes_on_the_results": {"notes": ["At Sn1 the calculation gives a contact hyperfine field of −37.9 T, counted as positive along the crystal's net spin moment.", "At Sn2 the calculation gives a contact hyperfine field of −38.7 T, counted as positive along the crystal's net spin moment.", "By Löwdin's projections, Sn1's valence shell holds 1.36 s and 3.50 p electrons, of which the p orbital along the axis of Vzz holds 1.17 electrons, and the two across it 1.17 each on average; Sn2's valence shell holds 1.36 s and 3.50 p electrons, of which the p orbital along the axis of Vzz holds 1.17 electrons, and the two across it 1.17 each on average. These counts move charge from anions to cations, so they compare only between sites with like neighbours, and to about 0.03 electron. In our tests an imbalance of under 0.2 electron followed the gradient poorly. In a few test crystals an s electron was worth about +3.6 mm/s of shift, and a p electron −0.4."]}, "run_times": {"this_property": ["r²SCAN single point with electric field gradients, with its SCF unconverged, 2 runs (16 atoms, 648 k-points, spin-polarised): 5.3 to 12 min each on 16 vCPUs (AMD EPYC).", "r²SCAN single point with electric field gradients (16 atoms, 648 k-points, spin-polarised): 7.2 min on 32 vCPUs (AMD EPYC).", "r²SCAN single point with electric field gradients (16 atoms, 294 k-points, spin-polarised): 8.2 min on 16 vCPUs (AMD EPYC).", "r²SCAN single point (16 atoms, 320 k-points, spin-polarised): 8.8 min on 16 vCPUs (AMD EPYC).", "Together these used 13 vCPU-hours."]}}